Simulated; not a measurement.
{"formula": "C8H12N2S4", "space_group": "P2_1/c", "property": "Bader charges", "method": {"name": "r²SCAN+rVV10, with Bader's analysis of the density", "program": "our DFT code", "known_error": "In our tests on over 100 crystals, our DFT code's and VASP's mean charges of an element differed by 0.01 e in the median, and by about 0.3 e at most, in perchlorates, where our DFT code's match a calculation with all the electrons."}, "notes": ["Sites are numbered by element in the order of the structure's list, and are given only where an element's atoms differ by 0.05 e or more.", "A Bader charge is not an oxidation state: in a salt it's usually smaller, and in an alloy it also counts how the atoms share the space.", "Our own script averages the atoms' charges, and gives any maximum of the density on a bond between two like atoms of a non-metal or metalloid to those atoms.", "The remaining notes are on the crystal's structure and ground state.", "In a crystal of molecules, the gap in r²SCAN+rVV10 was typically 35 to 45% narrower than by G₀W₀ in our tests."], "structure": {"cell": {"a": 5.539, "b": 9.918, "c": 10.036, "beta": 96.53}, "sites": [["C", "4e", -0.0098, 0.2017, 0.3712], ["C", "4e", 0.0184, 0.7233, 0.2813], ["C", "4e", 0.2722, 0.0614, 0.2461], ["C", "4e", 0.4379, 0.5591, 0.5296], ["H", "4e", 0.0088, 0.2045, 0.9279], ["H", "4e", 0.0524, 0.1769, 0.6963], ["H", "4e", 0.167, 0.6458, 0.102], ["H", "4e", 0.206, 0.7192, 0.3279], ["H", "4e", 0.2424, 0.5577, 0.4996], ["H", "4e", 0.5147, 0.6547, 0.501], ["N", "4e", 0.1265, 0.122, 0.159], ["S", "4e", 0.2615, 0.1006, 0.4182], ["S", "4e", 0.4861, 0.5591, 0.7115]], "relaxed_in": "r²SCAN+rVV10", "starting_structure": "a measured one from the Crystallography Open Database"}, "values": {"mean_charges_e": {"C": 0.16, "H": 0.07, "N": -1.24, "S": 0.09}, "charges_of_unlike_sites_e": {"C1": -0.11, "C2": 0.36, "C3": 0.5, "C4": -0.09, "H1": 0.09, "H2": 0.04, "H3": 0.06, "H4": 0.05, "H5": 0.1, "H6": 0.08, "S1": 0.04, "S2": 0.13}, "mean_basin_volumes_Å3": {"C": 8.4, "H": 6.0, "N": 15.3, "S": 26.0}}, "ground_state": {"method": "r²SCAN+rVV10", "program": "our DFT code", "energy_above_hull_meV_per_atom": 189, "magnetic_order": "none"}, "notes_on_the_results": {"notes": ["The remaining notes are on the crystal's structure and ground state.", "Its volume ends 7% smaller than in the measured structure from which it began. The calculation leaves out thermal and zero-point expansion."]}, "run_times": {"this_property": ["Our DFT code, r²SCAN+rVV10 single point with Bader charges (52 atoms, 72 k-points): 25 s on 16 vCPUs (AMD EPYC)."]}}